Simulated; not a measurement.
{"formula": "Sn2AsS", "space_group": "R-3m", "property": "optical response and colour of a metal", "method": {"name": "r²SCAN", "program": "dft", "known_error": "In our tests on 21 metals, its reflectance near 633 nm missed the measured one by 4 percentage points in the median, but by 19 to 28 in copper, TiN and AuAl₂, and in an earlier test by 38 in VN."}, "notes": ["The spectrum is that of independent particles, without local fields or spin–orbit coupling. The free electrons' damping isn't calculated, but taken as 0.1 eV. The transitions between bands are smeared by 0.1 eV, and their lifetimes, which would smooth peaks and dips, are left out.", "A reflectance is a flat surface's at normal incidence, and the colour is that of its mirror reflection in daylight. They and ε are means over polarisations. The film is free-standing and has that mean ε, and the sunlight is AM1.5G. The sphere is far smaller than the wavelength, and a value for a range is a mean over photon energy. The dip is the lowest clear local minimum from 390 to 750 nm, and its place is only rough.", "The lowest plasmon is taken as the first energy at which ε₁ rises through zero with an ε₂ under 2, or under 5 if that zero is sharp. The strongest peak of energy loss can lie far higher."], "structure": {"cell": {"a": 4.082, "c": 19.857}, "sites": [["Sn", "6c", 0, 0, 0.2517], ["As", "3a", 0, 0, 0], ["S", "3b", 0, 0, 0.5]], "relaxed_in": "r²SCAN", "starting_structure": "a calculated one from the Alexandria database"}, "values": {"unscreened_plasma_energy_of_free_electrons_eV": 5.74, "polarisation_of_plasmon_and_onset": "none, as they are those of the mean ε", "lowest_plasmon_eV": 1.13, "interband_onset_eV": null, "width_of_clear_window_above_plasmon_eV": 0.0, "reflectance_percent": {"450 nm": 65, "550 nm": 68, "633 nm": 66, "650 nm": 64}, "permittivity_at_633_nm": {"ε1": 20, "ε2": 56}, "dip_in_reflectance": {"wavelength_nm": 420, "reflectance_percent": 63}, "interband_ε2": {"0.5 eV": 14, "0.75 eV": 3.0, "1 eV": 1.3, "1.25 eV": 2.4, "1.5 eV": 5.5, "2 eV": 56, "3 eV": 20, "5 eV": 4.3}, "colour_CIELAB": {"L*": 86, "a*": -2, "b*": 2, "C*": 2}, "sunlight_absorbed_by_an_opaque_piece_percent": 39, "daylight_through_a_10_nm_film_percent": 8, "width_of_hyperbolic_range_eV": 0.0, "absorption_of_a_small_sphere_in_water_um2_per_um3": {"400 to 700 nm": 8.4, "700 to 1350 nm": 5.7}, "mean_interband_ε2_from_800_to_2500_nm": 3.7}, "ground_state": {"method": "r²SCAN", "program": "dft", "energy_above_hull_meV_per_atom": 106, "magnetic_order": "none"}, "notes_on_the_results": {"notes": ["The free electrons' plasma energy is 5.74 eV (5.8 across c and 5.7 along c). With the transitions between bands, the lowest plasmon lies at 1.13 eV, where the mean ε₁ rises through zero and ε₂, with the free electrons' part, is 4.0. With such a loss a zero counts only if its width is under a fifth of its energy, and this one's width is 0.12 eV, which depends on the assumed damping. By axis, the lowest plasmons are: 1.14 eV across c and 1.12 eV along c.", "Up to 8 eV, the mean ε₂ of the transitions between bands has local peaks of 56 at 2.0 eV and 4.8 at 5.9 eV. It is already over 1 at 0.3 eV, the lowest energy that is looked at, so no onset is given. It is over 1 at the plasmon, so no clear window, in which it would stay under 1, opens there.", "Between 0.5 and 5 eV, a small sphere of it in water absorbs with its most prominent peak at 1.08 eV, where its cross-section for each volume is 27 μm² per μm³ and ε is −2.7 + 3.3i for the polarisation that absorbs most. By 5 eV that cross-section has risen further, to 112. The sphere's plasmon needs ε₁ near −3.5 and a small ε₂.", "From 2.07 eV to 2.14 eV, ε₁ is negative for one polarisation and positive for another. But to count as hyperbolic it has to be larger in size than ε₂ in both, and no such range is 0.05 eV wide. Within that stretch it comes nearest at 2.11 eV, where ε is −4.4 + 49i across c and 4.0 + 56i along c."]}, "run_times": {"this_property": ["r²SCAN single point with independent-particle optics (4 atoms, 784 k-points, 53 bands, k·p interpolation between the k-points): 34 s on 4 vCPUs (Intel Xeon)."]}}